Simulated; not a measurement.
{"series": "Sc through openings in monolayer 1H-WS₂", "what_changes": "the opening", "about": "These values are gathered from the members' own records, and the series may have further members that aren't given here. A pair of members is compared in the methods that have both. The methods disagree on it if two put it in opposite orders, each by more than any stated margin, and it's otherwise too close to tell if one is within that margin. Signs are counted likewise. A percentage is null where the mean size is within the margin. Agreement between methods doesn't show that they're right.", "quantities": [{"quantity": "the barrier for one neutral atom to pass through, from where it lands on the upper face (0 where it falls into the opening; a low one can hide a deep trap, as it leaves out the energy to get away), in eV", "methods_and_checks": ["Plane-wave PAW DFT in our DFT code, on a neutral, free-standing sheet. r²SCAN+rVV10 (in TaS₂ and NbS₂, rev-vdW-DF2) relaxed the minima and paths, which the learned potential PET-MAD-S 1.6 proposed, and the other functionals are single points at its structures. The barriers are unchecked, as we found no measured one for a metal's passage through a known opening. Against related measurements, mostly on supported sheets or bulk crystals, r²SCAN+rVV10 missed two of our marks. Taking a top under the free atom's energy plus 0.3 eV as passable, it gave 4 of 5 reported outcomes (3 of them inferred with DFT's help), but not the only one that was blocked, Au at bilayer silica. For K on graphene it gave a binding 46% (0.46 eV) stronger, and a height just over 7% lower, than those on graphite, against marks of 25% and 7%. It met our marks on 6 bond lengths in graphene's holes (1.2% off on average; 4 are EXAFS fits of N-doped carbon powders) and on adatoms' sites and magnetism (5 of 6 right, but not Co's site). The search can miss a lower path or minimum. A second one, with other random starts and twice the effort, moved 5 of 58 random cases' barriers by over 0.1 eV: one down by 0.4 eV (53%), and four up by 8 to 14%. Another learned potential led DFT to a barrier over 0.1 eV lower in 2 of 27 (by 4 to 5%), and to such a deeper minimum in 1 of 28 (by 7% of its binding). Cells about twice as large moved 10 barriers by 0.05 eV on average (1.5% of their mean, but 45% of the smallest), and their binding energies by up to 7%, though the cases that depend most on the k-mesh weren't among them. In 4 cases VASP, on the same structures, differed by up to 0.02 eV in the barrier (at most 8%) and up to 0.13 eV in the binding energy (29% of that one)."], "members": [{"member": "O in place of one S of the upper face", "r²SCAN+rVV10": 4.32, "HSE06+rVV10": 4.14, "rev-vdW-DF2": 4.47, "RPBE": 4.65}, {"member": "no defect", "note": "In r²SCAN+rVV10 the cell's moment is 3 μB at the upper landing and 1 at the top, so the barrier assumes that the spin changes freely on the way.", "r²SCAN+rVV10": 3.88, "HSE06+rVV10": 3.46, "rev-vdW-DF2": 3.99, "RPBE": 4.36}, {"member": "one S vacancy in the upper face", "r²SCAN+rVV10": 6.38, "HSE06+rVV10": 6.23, "rev-vdW-DF2": 6.35, "RPBE": 6.59}, {"member": "one W vacancy", "note": "From above the atom relaxes as far as it does from below, so no barrier was found on the way in. What holds it back is the depth of its minimum. In r²SCAN+rVV10 the opening holds the atom 9.1 eV more tightly than the perfect sheet does, so getting away costs more than passing.", "r²SCAN+rVV10": 0.0}, {"member": "two S vacancies, one in each face and as close as they can be", "r²SCAN+rVV10": 5.12, "HSE06+rVV10": 4.9, "rev-vdW-DF2": 5.1, "RPBE": 5.43}, {"member": "two neighbouring S vacancies in the upper face", "r²SCAN+rVV10": 5.25, "HSE06+rVV10": 5.36, "rev-vdW-DF2": 5.06, "RPBE": 5.4}, {"member": "a vacancy of one W and three of its S neighbours (cut from the upper face)", "note": "In r²SCAN+rVV10 the opening holds the atom 4.6 eV more tightly than the perfect sheet does, so getting away costs more than passing.", "r²SCAN+rVV10": 0.35, "HSE06+rVV10": 0.26, "rev-vdW-DF2": 0.42, "RPBE": 0.36}, {"member": "two neighbouring empty S columns", "r²SCAN+rVV10": 3.04, "HSE06+rVV10": 3.12, "rev-vdW-DF2": 3.22, "RPBE": 3.45}, {"member": "a vacancy of one W and all its six S neighbours", "note": "In r²SCAN+rVV10 the cell's moment is 1 μB at the upper landing and 3 at the top, so the barrier assumes that the spin changes freely on the way. In r²SCAN+rVV10 the opening holds the atom 5.8 eV more tightly than the perfect sheet does, so getting away costs more than passing. ", "r²SCAN+rVV10": 0.22, "HSE06+rVV10": 0.03, "rev-vdW-DF2": 0.28, "RPBE": 0.32}], "agreement": {"margin": 0.1, "all methods": {"on_each_member's_sign": {"agree": 7, "disagree": 0, "too_close_to_tell": 1}, "on_each_pair's_order": {"agree": 26, "disagree": 0, "too_close_to_tell": 2}}, "HSE06+rVV10 against r²SCAN+rVV10": {"on_each_member's_sign": {"agree": 7, "disagree": 0, "too_close_to_tell": 1}, "on_each_pair's_order": {"agree": 28, "disagree": 0}, "mean_difference": -0.132, "mean_absolute_difference_as_percent_of_the_mean_size": 5.0, "mean_absolute_difference_in_changes_between_members_as_percent_of_their_mean_size": 7.5}, "rev-vdW-DF2 against r²SCAN+rVV10": {"on_each_member's_sign": {"agree": 8, "disagree": 0}, "on_each_pair's_order": {"agree": 27, "disagree": 0, "too_close_to_tell": 1}, "mean_difference": 0.0412, "mean_absolute_difference_as_percent_of_the_mean_size": 2.8, "mean_absolute_difference_in_changes_between_members_as_percent_of_their_mean_size": 5.2}, "RPBE against r²SCAN+rVV10": {"on_each_member's_sign": {"agree": 8, "disagree": 0}, "on_each_pair's_order": {"agree": 26, "disagree": 0, "too_close_to_tell": 2}, "mean_difference": 0.25, "mean_absolute_difference_as_percent_of_the_mean_size": 7.0, "mean_absolute_difference_in_changes_between_members_as_percent_of_their_mean_size": 7.4}}}, {"quantity": "the atom's binding energy in the deepest minimum that was found at the opening with the sheet's atoms in their places, from the free atom (positive where it binds), in eV", "methods_and_checks": ["Plane-wave PAW DFT in our DFT code, on a neutral, free-standing sheet. r²SCAN+rVV10 (in TaS₂ and NbS₂, rev-vdW-DF2) relaxed the minima and paths, which the learned potential PET-MAD-S 1.6 proposed, and the other functionals are single points at its structures. The barriers are unchecked, as we found no measured one for a metal's passage through a known opening. Against related measurements, mostly on supported sheets or bulk crystals, r²SCAN+rVV10 missed two of our marks. Taking a top under the free atom's energy plus 0.3 eV as passable, it gave 4 of 5 reported outcomes (3 of them inferred with DFT's help), but not the only one that was blocked, Au at bilayer silica. For K on graphene it gave a binding 46% (0.46 eV) stronger, and a height just over 7% lower, than those on graphite, against marks of 25% and 7%. It met our marks on 6 bond lengths in graphene's holes (1.2% off on average; 4 are EXAFS fits of N-doped carbon powders) and on adatoms' sites and magnetism (5 of 6 right, but not Co's site). The search can miss a lower path or minimum. A second one, with other random starts and twice the effort, moved 5 of 58 random cases' barriers by over 0.1 eV: one down by 0.4 eV (53%), and four up by 8 to 14%. Another learned potential led DFT to a barrier over 0.1 eV lower in 2 of 27 (by 4 to 5%), and to such a deeper minimum in 1 of 28 (by 7% of its binding). Cells about twice as large moved 10 barriers by 0.05 eV on average (1.5% of their mean, but 45% of the smallest), and their binding energies by up to 7%, though the cases that depend most on the k-mesh weren't among them. In 4 cases VASP, on the same structures, differed by up to 0.02 eV in the barrier (at most 8%) and up to 0.13 eV in the binding energy (29% of that one)."], "members": [{"member": "O in place of one S of the upper face", "r²SCAN+rVV10": 3.09, "HSE06+rVV10": 2.92, "rev-vdW-DF2": 3.04, "RPBE": 2.24}, {"member": "no defect", "r²SCAN+rVV10": 1.87, "HSE06+rVV10": 1.43, "rev-vdW-DF2": 1.81, "RPBE": 1.18}, {"member": "one S vacancy in the upper face", "r²SCAN+rVV10": 4.94, "HSE06+rVV10": 4.8, "rev-vdW-DF2": 4.73, "RPBE": 4.03}, {"member": "one W vacancy", "r²SCAN+rVV10": 10.99, "HSE06+rVV10": 11.3, "rev-vdW-DF2": 10.44, "RPBE": 9.56}, {"member": "two S vacancies, one in each face and as close as they can be", "r²SCAN+rVV10": 4.47, "HSE06+rVV10": 4.34, "rev-vdW-DF2": 4.28, "RPBE": 3.59}, {"member": "two neighbouring S vacancies in the upper face", "r²SCAN+rVV10": 5.05, "HSE06+rVV10": 4.88, "rev-vdW-DF2": 4.84, "RPBE": 4.16}, {"member": "a vacancy of one W and three of its S neighbours (cut from the upper face)", "r²SCAN+rVV10": 6.49, "HSE06+rVV10": 6.33, "rev-vdW-DF2": 6.35, "RPBE": 5.7}, {"member": "two neighbouring empty S columns", "r²SCAN+rVV10": 5.08, "HSE06+rVV10": 5.01, "rev-vdW-DF2": 4.83, "RPBE": 4.13}, {"member": "a vacancy of one W and all its six S neighbours", "r²SCAN+rVV10": 7.66, "HSE06+rVV10": 7.52, "rev-vdW-DF2": 7.45, "RPBE": 6.97}], "agreement": {"margin": 0.1, "all methods": {"on_each_member's_sign": {"agree": 9, "disagree": 0}, "on_each_pair's_order": {"agree": 33, "disagree": 0, "too_close_to_tell": 3}}, "HSE06+rVV10 against r²SCAN+rVV10": {"on_each_member's_sign": {"agree": 9, "disagree": 0}, "on_each_pair's_order": {"agree": 34, "disagree": 0, "too_close_to_tell": 2}, "mean_difference": -0.123, "mean_absolute_difference_as_percent_of_the_mean_size": 3.5, "mean_absolute_difference_in_changes_between_members_as_percent_of_their_mean_size": 6.3}, "rev-vdW-DF2 against r²SCAN+rVV10": {"on_each_member's_sign": {"agree": 9, "disagree": 0}, "on_each_pair's_order": {"agree": 34, "disagree": 0, "too_close_to_tell": 2}, "mean_difference": -0.208, "mean_absolute_difference_as_percent_of_the_mean_size": 3.8, "mean_absolute_difference_in_changes_between_members_as_percent_of_their_mean_size": 5.0}, "RPBE against r²SCAN+rVV10": {"on_each_member's_sign": {"agree": 9, "disagree": 0}, "on_each_pair's_order": {"agree": 34, "disagree": 0, "too_close_to_tell": 2}, "mean_difference": -0.898, "mean_absolute_difference_as_percent_of_the_mean_size": 16.3, "mean_absolute_difference_in_changes_between_members_as_percent_of_their_mean_size": 7.4}}}]}